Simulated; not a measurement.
{"formula": "KHC4O4F2", "space_group": "Pbcm", "property": "effective masses", "method": {"name": "r²SCAN+rVV10 without spin–orbit coupling or phonons, as the bare bands' conductivity masses, averaged over each edge's carriers at 300 K", "program": "The DFT code and BoltzTraP2 26.3.1", "known_error": "We have no test on bands as narrow as its holes', whose masses depend strongly on the functional, and whose real carriers often hop as small polarons, while in our tests the electrons' masses of 12 semiconductors were 8% off HSE06's."}, "notes": ["A carrier's mass is the harmonic mean over directions.", "The distance to the next band is the least at one k-point, among the states within 0.1 eV of the edge.", "Coordinates of k are in the reciprocal axes of the conventional cell.", "The remaining notes are on the crystal's structure and ground state.", "The gap in r²SCAN+rVV10 is typically 20 to 30% too narrow, by our tests."], "structure": {"cell": {"a": 4.547, "b": 8.014, "c": 15.363}, "sites": [["K", "4c", 0.21, 0.25, 0], ["H", "4d", 0.4446, 0.185, 0.25], ["C", "8e", 0.1492, 0.5023, 0.2063], ["C", "8e", 0.3375, 0.5943, 0.1428], ["O", "8e", 0.2785, 0.5788, 0.065], ["O", "8e", 0.4508, 0.1842, 0.1722], ["F", "8e", 0.0504, 0.5949, 0.6673]], "relaxed_in": "r²SCAN+rVV10", "starting_structure": "a measured one from the Crystallography Open Database"}, "values": {"electron_mass_mₑ": 1.8, "electron_masses_by_direction_mₑ": {"along b": 1.6, "along a": 2.0, "along c": 2.0}, "electron_density_of_states_mass_mₑ": 1.8, "effective_density_of_conduction_states_at_300_K_per_cm3": 6e+19, "conduction_bottom_at": "Γ", "distance_to_the_next_conduction_band_eV": 0.0, "hole_mass_mₑ": 7.1, "hole_masses_by_direction_mₑ": {"along b": 3.2, "along a": 15, "along c": 22}, "hole_density_of_states_mass_mₑ": 11, "effective_density_of_valence_states_at_300_K_per_cm3": 9.5e+20, "valence_top_at": "near k = (0.23, 0, 0)", "distance_to_the_next_valence_band_eV": 0.0}, "ground_state": {"method": "r²SCAN+rVV10", "program": "dft", "energy_above_hull_meV_per_atom": 270, "magnetic_order": "none"}, "run_times": {"this_property": ["r²SCAN+rVV10 single point with band energies, 5 runs (48 atoms, 16 k-points): from 14 s (bands at 30 k-points) to 57 s (bands at 320 k-points) on 16 vCPUs (AMD EPYC), summing to 3.2 min.", "BoltzTraP2, band interpolation and Boltzmann transport (48 atoms, 16 bands, 346 irreducible k-points): 8 s on 4 vCPUs (AMD EPYC).", "Together these used 52 vCPU-minutes."]}}